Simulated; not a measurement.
{"formula": "Rb3Ca2NpS6", "space_group": "C2/m", "property": "band gap", "method": {"name": "HSE06, without phonons or spin–orbit coupling", "program": "dft", "known_error": "We have no test on such magnets, and in our tests on four magnetic dioxides of actinides HSE06 missed the measured gap by 0.3 eV on average."}, "notes": ["The least direct gap is taken within one spin.", "HSE06's band edges were sought on its k-mesh, at points where the ground state's bands lie at or near their edges, and where its own levels pointed to a narrower gap. So a place that symmetry doesn't fix is usually taken from those bands, and is only rough.", "Spin–orbit coupling, which is left out, splits a partly filled f shell, and may change this gap markedly.", "Coordinates of k are in the reciprocal axes of the conventional cell.", "The remaining notes are on the crystal's structure and ground state.", "A partly filled 5f shell has several states in r²SCAN, and a calculation can end in one that is up to 0.1 eV per atom above the lowest, with another gap and another ranking of the magnetic orders.", "The ground state's moments on neptunium are the spins alone, without the orbital moments that spin–orbit coupling brings. The real moments on neptunium, and their order, may be quite different, or they may vanish.", "r²SCAN puts the filled 5f levels of neptunium too high and the empty ones too low, so the real gap may be much wider than r²SCAN's.", "r²SCAN+rVV10 can choose the wrong magnetic order, or give one to a crystal that really has none."], "caution": "Some of these results are doubtful; see the notes after them.", "structure": {"cell": {"a": 7.109, "b": 12.22, "c": 7.913, "beta": 107.11}, "sites": [["Rb", "2a", 0, 0, 0], ["Rb", "4g", 0, 0.3264, 0], ["Ca", "4h", 0, 0.166, 0.5], ["Np", "2d", 0, 0.5, 0.5], ["S", "4i", 0.254, 0, 0.695], ["S", "8j", 0.2208, 0.3449, 0.693]], "relaxed_in": "r²SCAN+rVV10", "starting_structure": "a calculated one from the Alexandria database"}, "values": {"band_gap_eV": 1.91, "gap_type": "indirect", "valence_top_at": "near k = (0.67, 0, −0.33)", "conduction_bottom_at": "zone-boundary point k = (0, 0, 0.5)", "least_direct_gap_eV": 2.07, "least_direct_gap_at": "zone-boundary point k = (0, 1, 0.5)", "band_gap_with_spin_orbit_eV": null}, "ground_state": {"method": "r²SCAN+rVV10", "program": "dft", "energy_above_hull_meV_per_atom": 18, "band_gap_eV": 0.83, "band_gap_with_spin_orbit_eV": 0.78, "magnetic_order": "ferromagnetic", "kind_of_order_is_decided_in_this_method": false}, "notes_on_the_results": {"notes": ["Both edges belong to the majority spin.", "HSE06's state is the lower of two that were found with the d or f orbitals filled differently, by 2 meV per atom.", "HSE06 with spin–orbit coupling isn't set up here for magnets. The change that the coupling makes in r²SCAN+rVV10 would leave a gap of 1.86 eV, but what it does to this partly filled shell there needn't hold in HSE06.", "The remaining notes are on the crystal's structure and ground state.", "The magnetic order is undecided, since the lowest states are too close to rank with confidence.", "The magnetic order is in doubt, since the runs that ranked the orders may have filled the orbitals differently."]}, "run_times": {"this_property": ["HSE06 single point with band energies, with its SCF unconverged (12 atoms, 3×3×3 k-mesh, bands at 9 k-points, spin-polarised): 39 s on 16 vCPUs (AMD EPYC).", "HSE06 single point with band energies, 2 runs (12 atoms, 3×3×3 k-mesh, bands at 9 k-points, spin-polarised): 4.5 to 8.5 min each on 16 vCPUs.", "PBEsol+U single point, 2 runs (12 atoms, 8 k-points, spin-polarised): 14 to 25 s each on 4 vCPUs (Intel Xeon).", "PBEsol+U search for the lowest filling of the orbitals (12 atoms, 8 k-points, spin-polarised, light settings): 98 s on 4 vCPUs (Intel Xeon).", "Together these used 3.8 vCPU-hours."]}}